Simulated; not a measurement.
{"formula": "Ca3BiN", "space_group": "Pm-3m", "property": "point defect", "of": {"defect": "interstitial Ca"}, "method": {"name": "r²SCAN supercell at one k-point, searched from several starting structures in PBEsol, relaxed in VASP, given its energies by single points in our DFT code, corrected for its size, and set against HSE06's band edges", "program": "VASP 6.6.1 for the supercells' structures, with our DFT code for their energies, our DFT code for the band edges and the permittivity, and pydefect 0.10.1 for the correction", "known_error": "This sort of defect wasn't checked systematically, but donors' levels deeper than 0.1 eV were 0.4 eV from measured ones on average, and anion vacancies' 0.6 eV; formation energies were 0.5 eV off for Schottky and Frenkel pairs, nearly all in halides, and a like calculation of neutral oxygen vacancies was 0.8 eV off. All those tests but the oxygen vacancies' had VASP's energies for the supercells, and not our DFT code's. The cells weren't relaxed again in our DFT code, which would usually change the energies only slightly."}, "notes": ["Charges from +2 to 0 were calculated, in a supercell of 50 atoms whose images lie 10.9 Å apart. There, at one mean-value k-point, away from Γ, VASP relaxed eight defect structures with PBEsol, and then, with r²SCAN, the best at each charge that the defect held. A relaxation stops, often at its first step in the second functional, once it is predicted to gain under 4 meV more in the first or 8 meV in the second, and that gain is counted. One that runs out of steps may have up to 50 meV left. The size correction (after Kumagai and Oba) uses a static permittivity of 24.", "N₂ is taken as no richer than at 1000 K and 1 bar, and all else is at 0 K.", "Only its likeliest places were calculated, so a lower one may have been missed. Only the nearest neighbours are listed, so longer bonds may be left out.", "The remaining notes are on the crystal's structure and ground state.", "The ground state's two gaps alone don't show whether spin–orbit coupling has inverted the bands.", "Without spin–orbit coupling, the gap in r²SCAN of a compound of Pb, Bi or Po can be far wider than the real one, as it is in PbTe and Bi₂Te₃.", "With spin–orbit coupling a gap in r²SCAN is usually too narrow, unless the bands are inverted, so it needn't be nearer the real one than the gap without."], "caution": "Some of these results are doubtful; see the notes after them.", "values": {"host_band_gap_eV": 1.05, "stable_charges": [2, 1, 0], "further_charges_may_be_stable": true, "transition_levels": [{"charges": "+2/+1", "above_valence_band_eV": 1.02, "below_conduction_band_eV": 0.03, "kind": "shallow donor"}, {"charges": "+1/0", "above_valence_band_eV": 1.04, "below_conduction_band_eV": 0.01, "kind": "shallow donor"}], "formation_energy_with_fermi_level_at_valence_band_top_eV": {"+2": 2.5, "+1": 3.52, "0": 4.56}, "formation_energy_with_fermi_level_in_mid_gap_eV": 3.55, "growth_for_these_energies": {"favours_the_defect": "most", "chemical_potentials_from_elements_at_0_K_eV": {"Ca": 0.0}, "in_equilibrium_with": ["elemental Ca"]}, "opposite_growth": {"chemical_potentials_from_elements_at_0_K_eV": {"Ca": -1.58}, "in_equilibrium_with": ["N₂ gas at 1000 K and 1 bar", "solid Ca₅Bi₄ from our own calculations"], "adds_to_formation_energy_eV": 1.58}}, "structure": {"cell": {"a": 4.885}, "sites": [["Ca", "3c", 0, 0.5, 0.5], ["Bi", "1a", 0, 0, 0], ["N", "1b", 0.5, 0.5, 0.5]], "relaxed_in": "r²SCAN", "starting_structure": "a measured one from the Crystallography Open Database"}, "ground_state": {"method": "r²SCAN", "program": "our DFT code", "energy_above_hull_meV_per_atom": 0, "magnetic_order": "none"}, "notes_on_the_results": {"notes": ["Aligned by the mean electrostatic potential, HSE06's valence-band top lies 0.25 eV below r²SCAN's, and its conduction-band bottom 0.10 eV above r²SCAN's, whose gap is 0.70 eV with the supercell's settings. These values leave out spin–orbit coupling, which narrows the ground state's gap by 0.34 eV. Unless it is said below, a deep level stays put while those edges move, so its depth changes by that edge's shift.", "The formation energies and levels are from single points in our DFT code with r²SCAN, at the same k-point, on the structures that VASP relaxed: the perfect cell's and the defect's at charges of +2, +1 and 0. The elements' energies are our DFT code's too, as the chemical potentials are. The structures, the spins, the orbitals that decide which states count and the band masses are VASP's. So are r²SCAN's own gap and band edges above.", "The level (+2/+1) is shallow: no deeper state of its electron was found by a search that began in PBEsol, and a hydrogen-like model with a calculated band mass of 0.32 free-electron masses binds it by roughly 0.03 eV. The level (+1/0) is shallow: no deeper state of its electron was found by a search that began in PBEsol, and a hydrogen-like model with a calculated band mass of 0.32 free-electron masses binds it by under 0.01 eV.", "At a charge of +2, it has 2 N at 2.38 Å, 1 Ca at 2.53 Å and 2 Bi at 2.95 Å, and one Ca atom has moved 1.3 Å away from it.", "At a charge of 0 it or the atoms near it can rearrange, but the best such structure that was found misses being stable by 0.49 eV where it comes nearest: it has 2 N at 2.42 to 2.45 Å, 1 Ca at 2.44 Å and 2 Bi at 2.96 Å, and one Ca atom has moved 1.2 Å away from it.", "No run was made at a negative charge, since the search stops where PBEsol shows no level of the defect's own for more electrons, so such a state isn't ruled out."]}, "run_times": {"this_property": ["Our DFT code, HSE06 single point (5 atoms, 128 k-points): 8 s on 16 vCPUs (AMD EPYC).", "Our DFT code, r²SCAN single point with band energies (5 atoms, 256 k-points, bands at 4 k-points): 8 s on 4 vCPUs (Intel Xeon).", "Our DFT code, r²SCAN DFPT Γ-point phonons, permittivity and Born charges with their ground state (5 atoms, 500 k-points, 2,916-point k-mesh for the density and further k-points of its own for the field's response): 59 s on 4 vCPUs (AMD EPYC 9R45).", "pydefect, finite-size charge corrections, 7 runs: 2 s each on 4 vCPUs, summing to 14 s.", "Our DFT code, r²SCAN single point, 4 runs (1 k-point): from 20 s (50 atoms) to 83 s (51 atoms, spin-polarised, charged cell) on 4 vCPUs (Intel Xeon), summing to 2.9 min.", "Its runs, timed or not, include those on the perfect crystal, and any on an element, but not those behind its hull of competing phases."]}}